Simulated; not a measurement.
{"formula": "Cs3PdBr5", "space_group": "P4/mbm", "property": "electric field gradients and quadrupole couplings", "method": {"name": "r²SCAN+rVV10", "program": "dft", "known_error": "In our tests on 74 crystals, 83 quadrupole couplings of various elements lay typically 10% from the measured ones, and within 25% four times in five, though small ones can be far off."}, "notes": ["The gradients are for atoms at rest. Vzz is the tensor's principal value of largest size. A coupling is the size of eQVzz/h, for the isotope's tabulated quadrupole moment Q (Stone, IAEA, INDC(NDS)-0833, 2021). A site's number counts its element's sites in the structure's order.", "The remaining notes are on the crystal's structure and ground state.", "In our tests on compounds of Rh, Ir, Pd, Pt or Au with oxygen or a halogen, the gap in r²SCAN+rVV10 was typically 30 to 50% narrower than HSE06's, which may itself be too wide."], "structure": {"cell": {"a": 9.251, "c": 8.104}, "sites": [["Cs", "2a", 0, 0, 0], ["Cs", "4h", 0.1625, 0.6625, 0.5], ["Pd", "2d", 0, 0.5, 0], ["Br", "2b", 0, 0, 0.5], ["Br", "8k", 0.3645, 0.8645, 0.2084]], "relaxed_in": "r²SCAN+rVV10", "starting_structure": "a calculated one from the Alexandria database"}, "values": {"sites": {"Cs1": {"Vzz_1e21_V_per_m2": -1.77, "asymmetry": 0.0, "isotope": "133Cs", "quadrupole_coupling_size_MHz": 0.147, "highest_NQR_line_MHz": 0.032}, "Cs2": {"Vzz_1e21_V_per_m2": -8.26, "asymmetry": 0.24, "isotope": "133Cs", "quadrupole_coupling_size_MHz": 0.685, "highest_NQR_line_MHz": 0.146}, "Pd": {"Vzz_1e21_V_per_m2": null}, "Br1": {"Vzz_1e21_V_per_m2": 2.93, "asymmetry": 0.0, "Vzz_axis": "along c", "isotope": "79Br", "quadrupole_coupling_size_MHz": 21.9, "highest_NQR_line_MHz": 10.9}, "Br2": {"Vzz_1e21_V_per_m2": 37.3, "asymmetry": 0.14, "Vzz_axis": "towards a neighbouring Pd", "isotope": "79Br", "quadrupole_coupling_size_MHz": 279, "highest_NQR_line_MHz": 140}}}, "ground_state": {"method": "r²SCAN+rVV10", "program": "dft", "energy_above_hull_meV_per_atom": 26, "magnetic_order": "none"}, "notes_on_the_results": {"notes": ["In 10²¹ V/m², Vzz comes out as −18.4 (asymmetry 0.03) at Pd. That isn't given as a value, since it's what is left of large parts that cancel, on which our codes have disagreed.", "By Löwdin's projections, Br1's p orbital along the axis of Vzz holds 1.84 electrons, and the two across it 1.81 each on average; Br2's p orbital along the axis of Vzz holds 1.57 electrons, and the two across it 1.88 each on average. These counts move charge from anions to cations, so they compare only between sites with like neighbours, and to about 0.03 electron. In our tests such counts followed large changes of a gradient, but not always those of about 10%."]}, "run_times": {"this_property": ["r²SCAN+rVV10 single point with electric field gradients (18 atoms, 54 k-points): 45 s on 4 vCPUs (Intel Xeon).", "r²SCAN+rVV10 single point (18 atoms, 54 k-points): 63 s on 4 vCPUs (Intel Xeon).", "Together these used 7.2 vCPU-minutes."]}}